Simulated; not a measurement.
{"formula": "La2Si3", "space_group": "Cmcm", "property": "electric field gradients and quadrupole couplings", "method": {"name": "r²SCAN", "program": "dft", "known_error": "In our tests on 74 crystals, none a known magnet or with a U, 83 quadrupole couplings lay typically 10% from the measured ones, but small ones can be far off, and in four salts with nearly degenerate d orbitals Fe's Mössbauer splittings were mostly 1.6 to 3 times too large."}, "notes": ["The gradients are for atoms at rest. Vzz is the tensor's principal value of largest size. A coupling is the size of eQVzz/h, for the isotope's tabulated quadrupole moment Q (Stone, IAEA, INDC(NDS)-0833, 2021). A site's number counts its element's sites in the structure's order.", "The gradients are those of the magnetic state, whose order, uneven filling of the orbitals or slight distortion can give a site a gradient or an asymmetry that the structure's symmetry forbids. Where it makes a site's atoms differ, the largest is given. An NQR line leaves out the hyperfine field of that order, which would split it."], "caution": "Some of these results are doubtful; see the notes after them.", "structure": {"cell": {"a": 4.542, "b": 25.269, "c": 4.053}, "sites": [["La", "4c", 0, 0.0682, 0.25], ["La", "4c", 0, 0.7985, 0.25], ["Si", "4c", 0, 0.3829, 0.25], ["Si", "4c", 0, 0.4764, 0.25], ["Si", "4c", 0, 0.6709, 0.25]], "relaxed_in": "r²SCAN", "starting_structure": "a calculated one from the Alexandria database"}, "values": {"sites": {"La1": {"Vzz_1e21_V_per_m2": -1.12, "asymmetry": 0.4, "Vzz_axis": "along c", "isotope": "139La", "quadrupole_coupling_size_MHz": 5.56, "highest_NQR_line_MHz": 1.17}, "La2": {"Vzz_1e21_V_per_m2": 2.28, "asymmetry": 0.83, "Vzz_axis": "along b (towards a neighbouring Si)", "isotope": "139La", "quadrupole_coupling_size_MHz": 11.4, "highest_NQR_line_MHz": 2.25}, "Si1": {"Vzz_1e21_V_per_m2": -3.59, "asymmetry": 0.12}, "Si2": {"Vzz_1e21_V_per_m2": -2.92, "asymmetry": 0.27}, "Si3": {"Vzz_1e21_V_per_m2": -3.39, "asymmetry": 0.25}}}, "ground_state": {"method": "r²SCAN", "program": "dft", "energy_above_hull_meV_per_atom": 20, "magnetic_order": "ferromagnetic", "kind_of_order_is_decided_in_this_method": false}, "notes_on_the_results": {"notes": ["At Si1, Si2 and Si3, a coarser mesh of k-points may change the gradient by up to a quarter, or by 0.04 × 10²¹ V/m² where it is small.", "Where the asymmetry is near 1, Vzz's sign and axis say little.", "The remaining notes are on the crystal's structure and ground state.", "Learned potentials relaxed some other structures of this formula and put them higher, and DFT didn't calculate them, so one may still be lower.", "The magnetic order is undecided, since the lowest states are too close to rank with confidence. DFT often gives a metal weak moments that the real one lacks, so this one's may not be real."]}, "run_times": {"this_property": ["r²SCAN single point with electric field gradients, 2 runs (10 atoms, spin-polarised): 43 s (832 k-points) and 84 s (1,836 k-points) on 16 vCPUs (AMD EPYC)."]}}